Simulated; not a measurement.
{"material": "amorphous SiO₂/largely crystalline HfO₂ with an oxide layer of 75% Ba and 25% Eu", "family": "dipole layers between amorphous silica and largely crystalline hafnia", "design": {"dopant": "Eu", "codopant": "Ba", "share": 75}, "added_cations_1e14_per_cm2": {"Ba": 5.44, "Eu": 1.81}, "method": "Learned potentials made this structure. NEP89 quenched the two films, and PET-MAD relaxed them, and then, with every mass set to 25 u, melted the middle of the stack at 5000 K, held it at 3200 K for 4.5 ps, cooled it to 1400 K in 9 ps and then to 100 K, and relaxed it. r²SCAN in VASP at 420 eV (PAW, Γ point, dipole correction) then relaxed it for up to 12 steps, towards 0.12 eV/Å. Atoms tagged 0 stayed where the potentials put them, and those tagged 2 moved as one body. A threshold shift is the vacuum step of a blank, which is the same stack with a layer of HfO₂, less this stack's. The learned potential is poor for open 4f shells, so it melted Y in place of Eu, and only the DFT relaxation tells the two apart. There Eu is trivalent, with its 4f electrons held in the core, so their levels are left out of the gap. Our DFT code has no PAW file of Eu, Gd or Yb with 4f in the core, so VASP calculated these cells. The undoped ones are our DFT code's.", "check_against_measurements": "This method missed its check: for six elements, differences between mean shifts were 0.32 V off, where 0.25 was allowed and predicting no change gives 0.44. That supports a large change's direction, and not its size. The other quantities are unchecked. No measured shift was compared for Ba. No measured shift was compared for Eu.", "limits": "There is no silicon channel, gate metal or fixed charge, and the layer was put at the interface by hand. The potentials have no explicit long-range electrostatics. PET-MAD's energies favour large dipoles more than r²SCAN's do, so it probably exaggerates differences between layers. The slab's free faces can set its gap. The melt's height is fixed by an assumed volume for each oxide, which the added thickness mostly repeats.", "note": "This is one small glass. Its step scatters from glass to glass by 0.6 to 1.2 V, depending on the layer, so only the mean of many is a prediction. A state's shares are of its weight inside VASP's PAW spheres, and another division would give other shares.", "zero_of_the_shifts": "The blank only adds HfO₂ to HfO₂, which should shift nothing, yet its vacuum step lies 0.26 ± 0.05 V from that of the stack with no layer, for an unknown cause. So the zero of these shifts is unsure by about that much, and those from the blank were mostly more negative than the measured ones.", "threshold_shift_of_all_cells_V": {"mean": -1.198, "standard_error": 0.086, "cells": 127, "mean_from_the_stack_with_no_layer": -0.934}, "r2SCAN": {"vacuum_step_hafnia_less_silica_eV": 0.801, "slab_gap_eV": 3.355, "highest_filled_state_shares": {"O": 0.92, "Si": 0.0, "Hf": 0.05, "Ba": 0.03, "Eu": 0.0}, "lowest_empty_state_shares": {"O": 0.56, "Si": 0.37, "Hf": 0.02, "Ba": 0.03, "Eu": 0.02}, "threshold_shift_V": -2.655, "largest_force_left_eV_per_angstrom": 0.19, "dopants": {"Ba": {"effective_coordination_number": 4.96, "oxygen_bond_angstrom": 2.69, "share_of_its_oxygens_on_Si": 0.24, "share_of_its_oxygens_on_Hf": 0.86}, "Eu": {"effective_coordination_number": 5.21, "oxygen_bond_angstrom": 2.289, "share_of_its_oxygens_on_Si": 0.33, "share_of_its_oxygens_on_Hf": 0.83}}, "Si_O_Si_bridges": 44, "oxygens_on_one_Si": 8, "O_O_bonds": 0}, "structure_from_the_learned_potentials": {"cell_angstrom": [10.5, 10.5, 30.0], "elements": "O O O O O O O O O O Si O O Si O Si O Si Si Si O O Si O Si Si O O O O O O O O O Si Si Si Si O O O O Si Si Si Si O O O O O O Si O Si Si Si O Si Si O O O Si O O O O O O O Hf O O Hf O O O Hf Hf O Hf O Hf Hf Hf Hf O Hf O O Hf O O O Hf Hf Hf O O O O O O O O O O O O Hf Hf O Hf Hf O O O Hf O O Hf O O O O O Hf O O O O O O Hf O O Hf O O O O Hf Ba O O Ba Ba O O Eu Ba O O O Ba Ba O O Eu", "tags": "00000010100110011001011100111000000101111111001101010010101110101011111111121122221111221121212211222221111222121122121111112121212212212211222211111111111111111", "positions_angstrom": [[5.554, 1.892, 6.414], [6.562, 4.452, 5.906], [10.26, 9.547, 7.852], [0.335, 1.472, 8.97], [4.855, 10.169, 7.779], [3.696, 0.195, 5.438], [9.571, 4.578, 11.955], [0.95, 10.071, 5.525], [8.997, 1.186, 16.259], [6.982, 8.707, 7.88], [5.445, 3.518, 6.708], [3.41, 7.629, 13.932], [4.619, 0.973, 11.652], [2.313, 3.588, 6.342], [0.058, 5.784, 8.117], [3.59, 6.982, 9.73], [2.832, 5.6, 12.428], [0.138, 5.9, 6.503], [1.889, 1.726, 8.574], [3.853, 6.884, 12.608], [4.656, 7.613, 8.684], [2.034, 7.083, 9.246], [10.142, 0.06, 16.711], [7.998, 3.76, 9.862], [2.177, 0.62, 5.898], [10.296, 10.442, 9.18], [7.016, 4.216, 12.254], [1.849, 1.053, 11.924], [8.77, 2.172, 11.815], [8.821, 9.131, 5.821], [3.919, 3.954, 6.251], [5.776, 3.847, 8.298], [0.394, 7.495, 6.153], [2.238, 0.575, 7.507], [6.264, 9.827, 5.638], [5.667, 10.201, 11.61], [7.304, 8.705, 6.266], [3.209, 1.661, 11.256], [0.763, 6.091, 9.554], [10.271, 6.603, 13.525], [8.847, 0.157, 9.911], [6.412, 5.757, 10.261], [3.737, 7.703, 11.182], [2.793, 4.694, 11.08], [7.601, 5.665, 6.348], [6.919, 4.729, 9.102], [8.655, 0.601, 11.452], [5.295, 9.296, 12.854], [7.612, 5.646, 7.971], [3.824, 5.375, 10.012], [9.173, 5.46, 5.902], [9.889, 10.488, 12.338], [2.057, 3.175, 7.89], [10.387, 9.056, 6.309], [0.79, 9.746, 10.29], [5.102, 0.3, 6.294], [6.658, 5.783, 11.866], [5.566, 8.991, 8.644], [1.357, 4.743, 10.312], [0.962, 10.144, 11.859], [8.341, 3.665, 11.447], [7.103, 7.134, 5.812], [5.406, 6.321, 12.695], [1.957, 2.213, 5.476], [9.61, 6.215, 12.114], [1.336, 4.87, 5.992], [5.772, 9.523, 10.156], [8.003, 6.684, 12.165], [3.222, 3.233, 11.62], [10.267, 6.741, 10.696], [3.018, 1.53, 9.682], [7.202, 0.181, 12.002], [2.913, 3.194, 20.073], [9.951, 2.313, 18.878], [0.48, 3.787, 15.985], [1.296, 7.209, 23.03], [1.057, 0.856, 16.538], [4.786, 2.035, 16.792], [8.296, 5.843, 24.505], [10.046, 4.544, 24.134], [4.798, 1.96, 23.032], [4.798, 5.84, 24.502], [9.246, 3.13, 17.111], [8.657, 1.911, 20.945], [9.798, 5.504, 15.508], [4.558, 8.338, 17.327], [6.544, 9.793, 24.132], [6.549, 4.547, 24.132], [9.92, 10.014, 18.211], [6.587, 8.5, 20.208], [6.545, 8.32, 22.74], [5.016, 6.991, 20.949], [1.295, 1.958, 23.034], [1.484, 7.257, 20.944], [1.295, 8.649, 24.555], [8.294, 0.591, 24.509], [3.965, 9.666, 14.432], [9.903, 0.336, 20.123], [10.044, 9.794, 24.132], [3.047, 3.07, 22.748], [10.046, 3.07, 22.746], [8.293, 8.65, 24.552], [4.8, 3.4, 24.559], [7.272, 3.296, 17.468], [4.555, 4.53, 20.108], [6.666, 6.539, 18.913], [1.825, 4.875, 19.675], [4.793, 0.591, 24.504], [10.046, 8.32, 22.742], [3.046, 8.321, 22.742], [9.269, 5.172, 17.509], [8.296, 7.208, 23.027], [3.097, 6.359, 20.307], [1.224, 10.103, 20.369], [4.795, 7.208, 23.028], [3.047, 4.544, 24.134], [1.219, 2.378, 20.947], [1.297, 5.839, 24.503], [7.945, 7.096, 20.967], [6.487, 5.428, 20.511], [4.948, 9.528, 20.783], [8.237, 4.477, 20.286], [3.106, 1.045, 16.964], [1.616, 9.237, 12.951], [8.297, 3.401, 24.559], [3.639, 10.338, 18.456], [10.043, 5.791, 22.547], [4.221, 1.715, 20.676], [8.296, 1.958, 23.034], [6.126, 9.06, 18.345], [1.296, 3.398, 24.562], [3.039, 0.542, 22.548], [5.464, 9.603, 15.648], [3.046, 5.793, 22.548], [10.042, 0.542, 22.549], [3.251, 10.391, 20.475], [4.796, 8.648, 24.556], [6.543, 0.542, 22.548], [9.855, 3.436, 20.543], [8.248, 9.71, 20.246], [1.293, 0.59, 24.506], [6.548, 5.792, 22.545], [6.549, 3.071, 22.745], [3.045, 9.796, 24.133], [7.633, 8.693, 14.514], [3.249, 0.969, 14.75], [8.158, 6.656, 15.605], [2.758, 5.005, 16.946], [10.031, 7.268, 19.298], [5.101, 6.63, 16.499], [3.325, 7.272, 18.574], [1.229, 8.138, 14.874], [6.281, 1.309, 19.015], [2.65, 2.561, 18.271], [10.064, 9.388, 15.572], [8.552, 3.864, 15.17], [6.509, 2.184, 15.145], [0.614, 2.017, 14.268], [2.924, 9.07, 16.084], [0.9, 6.536, 16.158], [6.977, 5.543, 17.042]]}, "structure_after_r2SCAN": {"cell_angstrom": [10.5, 10.5, 30.0], "elements": "O O O O O O O O O O Si O O Si O Si O Si Si Si O O Si O Si Si O O O O O O O O O Si Si Si Si O O O O Si Si Si Si O O O O O O Si O Si Si Si O Si Si O O O Si O O O O O O O Hf O O Hf O O O Hf Hf O Hf O Hf Hf Hf Hf O Hf O O Hf O O O Hf Hf Hf O O O O O O O O O O O O Hf Hf O Hf Hf O O O Hf O O Hf O O O O O Hf O O O O O O Hf O O Hf O O O O Hf Ba O O Ba Ba O O Eu Ba O O O Ba Ba O O Eu", "tags": "00000010100110011001011100111000000101111111001101010010101110101011111111121122221111221121212211222221111222121122121111112121212212212211222211111111111111111", "positions_angstrom": [[5.554, 1.892, 6.414], [6.562, 4.452, 5.906], [10.26, 9.547, 7.852], [0.335, 1.472, 8.97], [4.855, 10.169, 7.779], [3.696, 0.195, 5.438], [9.566, 4.526, 11.9], [0.95, 10.071, 5.525], [9.018, 1.095, 16.23], [6.982, 8.707, 7.88], [5.445, 3.518, 6.708], [3.433, 7.581, 13.934], [4.672, 0.981, 11.6], [2.313, 3.588, 6.342], [0.058, 5.784, 8.117], [3.598, 6.944, 9.721], [2.848, 5.56, 12.401], [0.138, 5.9, 6.503], [1.889, 1.726, 8.574], [3.856, 6.85, 12.6], [4.656, 7.613, 8.684], [2.045, 7.043, 9.217], [10.051, -0.092, 16.763], [7.984, 3.736, 9.832], [2.177, 0.62, 5.898], [10.296, 10.442, 9.18], [6.998, 4.188, 12.212], [1.921, 0.903, 11.944], [8.706, 2.127, 11.785], [8.821, 9.131, 5.821], [3.919, 3.954, 6.251], [5.776, 3.847, 8.298], [0.394, 7.495, 6.153], [2.238, 0.575, 7.507], [6.264, 9.827, 5.638], [5.668, 10.175, 11.614], [7.304, 8.705, 6.266], [3.222, 1.602, 11.262], [0.772, 6.066, 9.562], [10.228, 6.504, 13.547], [8.841, 0.137, 9.895], [6.398, 5.755, 10.246], [3.74, 7.662, 11.171], [2.798, 4.642, 11.064], [7.601, 5.665, 6.348], [6.919, 4.729, 9.102], [8.647, 0.558, 11.45], [5.239, 9.26, 12.824], [7.612, 5.646, 7.971], [3.825, 5.333, 9.988], [9.173, 5.46, 5.902], [9.902, 10.483, 12.315], [2.057, 3.175, 7.89], [10.387, 9.056, 6.309], [0.793, 9.719, 10.251], [5.102, 0.3, 6.294], [6.657, 5.756, 11.856], [5.566, 8.991, 8.644], [1.364, 4.706, 10.291], [0.953, 10.043, 11.841], [8.32, 3.625, 11.426], [7.103, 7.134, 5.812], [5.408, 6.29, 12.69], [1.957, 2.213, 5.476], [9.612, 6.154, 12.115], [1.336, 4.87, 5.992], [5.768, 9.515, 10.147], [8.01, 6.646, 12.133], [3.189, 3.177, 11.616], [10.286, 6.71, 10.707], [3.008, 1.515, 9.682], [7.217, 0.083, 12.006], [2.79, 2.743, 20.146], [9.87, 2.226, 18.881], [0.322, 3.592, 15.945], [1.154, 6.743, 23.063], [1.051, 0.534, 16.58], [4.836, 1.477, 17.061], [8.154, 5.378, 24.538], [9.905, 4.078, 24.167], [4.657, 1.494, 23.066], [4.657, 5.375, 24.535], [9.135, 3.006, 17.181], [8.567, 1.494, 20.958], [9.699, 5.36, 15.545], [4.411, 7.968, 17.528], [6.403, 9.327, 24.165], [6.407, 4.082, 24.166], [9.721, 9.91, 18.256], [6.452, 8.083, 20.316], [6.403, 7.854, 22.773], [4.874, 6.547, 21.005], [1.154, 1.492, 23.067], [1.353, 6.8, 20.999], [1.153, 8.183, 24.588], [8.152, 0.125, 24.542], [4.127, 9.479, 14.567], [9.787, -0.07, 20.256], [9.902, 9.329, 24.166], [2.905, 2.604, 22.781], [9.905, 2.604, 22.779], [8.151, 8.184, 24.585], [4.658, 2.934, 24.592], [7.176, 3.069, 17.546], [4.406, 4.09, 20.184], [6.48, 6.176, 18.968], [1.701, 4.42, 19.785], [4.651, 0.125, 24.538], [9.905, 7.854, 22.776], [2.904, 7.856, 22.776], [9.233, 5.029, 17.551], [8.154, 6.742, 23.06], [2.965, 5.898, 20.41], [1.064, 9.597, 20.412], [4.654, 6.743, 23.061], [2.906, 4.078, 24.168], [1.07, 1.881, 20.974], [1.155, 5.374, 24.536], [7.785, 6.647, 21.01], [6.341, 5.015, 20.54], [4.79, 9.067, 20.87], [8.068, 4.039, 20.373], [3.081, 0.655, 17.107], [1.478, 9.006, 12.868], [8.155, 2.935, 24.592], [3.465, 9.892, 18.578], [9.902, 5.326, 22.58], [4.072, 1.258, 20.736], [8.155, 1.492, 23.067], [5.995, 8.705, 18.473], [1.154, 2.932, 24.595], [2.897, 0.076, 22.581], [5.671, 9.4, 15.64], [2.904, 5.327, 22.581], [9.9, 0.076, 22.582], [3.1, 9.916, 20.578], [4.654, 8.183, 24.589], [6.402, 0.077, 22.581], [9.736, 3.093, 20.629], [8.187, 9.238, 20.343], [1.151, 0.124, 24.54], [6.406, 5.327, 22.578], [6.407, 2.605, 22.778], [2.903, 9.33, 24.166], [7.74, 8.566, 14.432], [3.302, 0.746, 14.868], [8.132, 6.59, 15.662], [2.566, 4.705, 17.093], [9.882, 7.004, 19.424], [4.878, 6.352, 16.515], [3.2, 6.862, 18.681], [1.235, 8.038, 14.945], [6.254, 0.954, 19.207], [2.58, 2.199, 18.308], [9.967, 9.234, 15.621], [8.304, 3.848, 15.284], [6.446, 1.869, 15.346], [0.716, 1.772, 14.383], [3.036, 8.891, 16.199], [0.871, 6.317, 16.126], [6.858, 5.328, 16.974]]}, "run_times": ["melt and quench of 2 cells with the learned potential PET-MAD, 64 runs (161 atoms): 1,944 to 5,264 s each on 4 vCPUs (AMD EPYC, Intel Xeon).", "r²SCAN relaxation in VASP, 128 runs (161 atoms): 1,142 to 6,429 s each on 16 vCPUs (AMD EPYC, Intel Xeon).", "HSE06 single point in VASP, 4 runs (161 atoms): 1,401 to 2,580 s each on 16 vCPUs (AMD EPYC)."]}